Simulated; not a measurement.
{"formula": "OsOF3", "space_group": "P2_12_12_1", "property": "band gap", "method": {"name": "HSE06, without phonons or spin–orbit coupling", "program": "dft", "known_error": "In our one test on a magnet of a 4d or 5d metal HSE06's gap was about 2 eV wider than the measured one, and in 44 magnetic insulators of 3d metals it missed by 0.7 eV on average."}, "notes": ["Spin–orbit coupling, which is left out, may change this gap.", "An atomic sphere holds only a third to three quarters of a 4d or 5d ion's spin.", "Coordinates of k are in the reciprocal axes of the conventional cell.", "The remaining notes are on the crystal's structure and ground state.", "The magnetic orders were compared without spin–orbit coupling, which is strong on Os, and can change which is lowest.", "r²SCAN can choose the wrong magnetic order, or give one to a crystal that really has none."], "structure": {"cell": {"a": 4.956, "b": 5.427, "c": 9.034}, "sites": [["Os", "4a", 0.1443, 0.1285, 0.1412], ["O", "4a", 0.0104, 0.3903, 0.2477], ["F", "4a", 0.0297, 0.8735, 0.7423], ["F", "4a", 0.1792, 0.631, 0.4984], ["F", "4a", 0.2124, 0.1064, 0.5116]], "relaxed_in": "r²SCAN", "starting_structure": "a guess, made by putting other elements into another crystal's structure, and relaxing or resizing it with learned potentials"}, "values": {"band_gap_eV": 2.15, "gap_type": "direct", "valence_top_at": "zone-boundary point k = (0.5, 0.5, 0)", "conduction_bottom_at": "zone-boundary point k = (0.5, 0.5, 0)", "least_direct_gap_eV": 2.15, "band_gap_with_spin_orbit_eV": null, "sizes_of_the_largest_moments_within_atomic_spheres_μB": {"Os": 1.03, "F": 0.1}}, "ground_state": {"method": "r²SCAN", "program": "dft", "energy_above_hull_meV_per_atom": 0, "band_gap_eV": 0.79, "band_gap_with_spin_orbit_eV": 0.68, "magnetic_order": "antiferromagnetic"}, "notes_on_the_results": {"notes": ["HSE06 with spin–orbit coupling isn't set up here for magnets. The change that the coupling makes in r²SCAN would leave a gap of 2.04 eV, but what it does to this partly filled shell there needn't hold in HSE06.", "The remaining notes are on the crystal's structure and ground state.", "An estimate puts this formula's other structure higher. It rests on a stored DFT result in the DFT code's r²SCAN+rVV10, shifted by a fit to the scale of the DFT code's r²SCAN. Only the shift depends on a structure that a learned potential relaxed."]}, "run_times": {"this_property": ["HSE06 single point with band energies (20 atoms, 32 k-points, bands at 2 k-points, spin-polarised): 39 s on 16 vCPUs (AMD EPYC)."]}}